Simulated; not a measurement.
{"formula": "RuGa", "space_group": "Pm-3m", "property": "relaxed structure and ground state", "method": {"name": "RPBE", "program": "dft", "in_general": "The crystal is relaxed with density functional theory in a plane-wave PAW code, using RPBE, a GGA functional, with spin. DFT starts from a learned potential's guess (PET-MAD or PET-OMat) where that lies near the starting structure, and from the starting structure too where the guess goes far. A few collinear magnetic orders are tried wherever a moment survives, and the relaxation keeps the starting symmetry unless such an order lowers it. All this is at 0 K, for perfectly ordered crystals, without zero-point energy, spin–orbit coupling, a Hubbard U or long-range dispersion forces."}, "structure": {"cell": {"a": 3.048}, "sites": [["Ru", "1a", 0, 0, 0], ["Ga", "1b", 0.5, 0.5, 0.5]], "relaxed_in": "RPBE", "starting_structure": "a measured one from the Crystallography Open Database", "before_relaxation": {"space_group": "Pm-3m", "cell": {"a": 3.01}, "sites": [["Ru", "1a", 0, 0, 0], ["Ga", "1b", 0.5, 0.5, 0.5]]}}, "values": {"volume_Å3_per_atom": 14.16, "density_g_per_cm3": 10.02, "formation_energy_eV_per_atom": -0.257, "band_gap_eV": 0.0, "magnetic_order": "none"}, "measured": ["Measured at an unlisted temperature: a = 3.010 Å (Monatshefte für Chemie 94, 838, 1963; COD 1523920). The relaxed volume is 3.8% larger."], "notes_on_the_results": {"notes": ["Relaxed RuGa: space group Pm-3m, 2 atoms in the primitive cell, 14.16 Å³ per atom, 10.02 g/cm³", "Neighbours: Ru has 8 Ga at 2.64 Å and 6 Ru at 3.05 Å. Ga has 8 Ru at 2.64 Å and 6 Ga at 3.05 Å.", "Formation energy: −0.257 eV per atom, from hcp Ru (space group P6_3/mmc) and α-Ga (space group Cmce).", "Magnetism: no moments. No lower state came from starting with parallel or opposed spins.", "Band gap (RPBE): none, so it is a metal. The density of states at the Fermi level, averaged over about 0.1 eV, is 0.99 per eV per atom."]}, "run_times": {"this_calculation": ["RPBE single point, 8 runs: from 1 s (2 atoms, 2,048 k-points, light settings) to 19 s (4 atoms, 1,024 k-points, spin-polarised, light settings) on 4 vCPUs (Intel Xeon), summing to 49 s.", "RPBE relaxation, 2 runs (2 atoms): 8 s (3,456 k-points, 5 steps) and 8 s (8,788 k-points, 3 steps) on 4 vCPUs (Intel Xeon).", "RPBE single point with band energies (2 atoms, 1,458 k-points, bands at 248 k-points): 3 s on 4 vCPUs (Intel Xeon).", "Together these used 4.5 vCPU-minutes."]}}